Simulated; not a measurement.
{"formula": "VMo2", "space_group": "C2/m", "property": "relaxed structure and formation energy", "method": {"name": "r²SCAN", "program": "dft", "known_error": "On alloys and other crystals with few anions or none in our tests, it missed measured formation enthalpies by 0.05 eV per atom and volumes by 1.5% on average. Its competing phases and elements may have used any of our builds. Put on one zero, their energies agreed within 0.13 meV per atom in nine of ten, but about one magnetic run in fifty ended in another state."}, "notes": ["A learned potential took the relaxation's first steps, and DFT finished it. No distortion of lower symmetry was looked for, except any that an order of spins or orbitals brings, so the crystal may be unstable against one.", "The hull is built from a list of measured and predicted phases of these elements, in the same method. Most of those were relaxed by a learned potential and then loosely by DFT, which in a few left the potential's cell as it was.", "In our tests the cohesive energies of 22 transition metals missed by 0.4 eV per atom on average, and a compound carries its elements' errors in proportion.", "The states at the Fermi level are averaged over about 0.1 eV.", "A label such as Mo1 counts that element's sites, in the structure's order.", "The formation energy is relative to bcc V and bcc Mo."], "values": {"formation_energy_eV_per_atom": -0.123, "energy_above_hull_meV_per_atom": 8, "cohesive_energy_eV_per_atom": 5.43, "band_gap_eV": 0.0, "states_at_fermi_level_per_eV_per_atom": 0.54, "unenhanced_sommerfeld_coefficient_mJ_per_K2_per_mol_of_atoms": 1.27, "density_g_per_cm3": 9.09, "volume_Å3_per_atom": 14.78, "magnetic_order": "none", "dimensions_of_bonding": 3, "is_polar": false, "nearest_neighbours_Å": {"Mo–Mo": 2.64, "V–Mo": 2.65}, "neighbours": {"V": "11 Mo (7 at 2.65 to 2.69 and 4 at 3.09 to 3.11 Å) and 3 V (1 at 2.72 and 2 at 3.06 Å)", "Mo1": "5 V (4 at 2.65 to 2.69 and 1 at 3.09 Å) and 9 Mo (4 at 2.68 to 2.69 and 5 at 3.08 to 3.10 Å)", "Mo2": "8 Mo (5 at 2.64 to 2.70 and 3 at 3.08 to 3.10 Å) and 6 V (3 at 2.67 to 2.68 and 3 at 3.10 to 3.11 Å)"}, "lowest_mixture_of_other_formulas": [{"formula": "V2Mo5", "space_group": "C2/m", "share_of_atoms": 0.583, "formation_energy_eV_per_atom": -0.115, "structure_is_from": "Alexandria"}, {"formula": "V2Mo3", "space_group": "R-3m", "share_of_atoms": 0.417, "formation_energy_eV_per_atom": -0.137, "structure_is_from": "Alexandria"}], "energy_above_that_mixture_meV_per_atom": 1}, "structure": {"cell": {"a": 9.28, "b": 4.362, "c": 5.341, "beta": 124.88}, "sites": [["V", "4i", 0.1678, 0, 0.2546], ["Mo", "4i", 0.1666, 0, 0.7497], ["Mo", "4i", 0.4999, 0, 0.7527]], "relaxed_in": "r²SCAN", "before_relaxation": {"source": "a calculated one from the Alexandria database", "space_group": "C2/m", "cell": {"a": 9.35, "b": 4.379, "c": 5.382, "beta": 125.13}, "sites": [["V", "4i", 0.1676, 0, 0.2539], ["Mo", "4i", 0.1668, 0, 0.7497], ["Mo", "4i", 0.4995, 0, 0.7521]]}}, "notes_on_the_results": {"notes": ["The crystal lies 8 meV per atom above another structure of this formula, one from Alexandria in space group I4/mmm. That structure has a formation energy of −0.131 eV per atom and 14.8 Å³ per atom, and is listed with 3 atoms in its primitive cell. On its own mesh of k-points, that structure's gap is zero in r²SCAN.", "No lower state came from starting with parallel or opposed spins."]}, "run_times": {"relaxation_and_ground_state": ["The learned potential PET-OMat, first guess at the structure, which DFT may not use (6 atoms): 7 s on 4 vCPUs (Intel Xeon).", "r²SCAN single point, 14 runs: from 5 s (6 atoms, 384 k-points, light settings) to 36 s (12 atoms, 192 k-points, spin-polarised, light settings) on 4 vCPUs, summing to 4.0 min.", "r²SCAN relaxation (6 atoms, 480 k-points, 6 steps): 23 s on 16 vCPUs (Intel Xeon).", "r²SCAN relaxation (6 atoms, 972 k-points, 6 steps): 38 s on 4 vCPUs (Intel Xeon).", "r²SCAN single point with band energies (6 atoms, 588 k-points, bands at 614 k-points): 24 s on 4 vCPUs (Intel Xeon Platinum 8488C).", "Together these used 27 vCPU-minutes."]}}